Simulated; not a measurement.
{"formula": "CaCr2O4", "space_group": "Pmmn", "property": "relaxed structure and formation energy", "method": {"name": "r²SCAN+U (U = 1 eV on Cr)", "program": "dft", "known_error": "On oxides and halides with a U in our tests, it missed measured formation enthalpies by 0.03 eV per atom and volumes by 1% on average. Its competing phases and elements may have used any of our builds. Put on one zero, their energies agreed within 0.13 meV per atom in nine of ten, but about one magnetic run in fifty ended in another state."}, "notes": ["A learned potential took the relaxation's first steps, and DFT finished it. No distortion of lower symmetry was looked for, except any that an order of spins or orbitals brings, so the crystal may be unstable against one.", "The hull is built from a list of measured and predicted phases of these elements, in the same method. Most of those were relaxed by a learned potential and then loosely by DFT, which in a few left the potential's cell as it was.", "The energies of the metals with a U, and of O₂, F₂ and Cl₂, each have a shift that is fitted to measured formation enthalpies.", "A label such as Ca1 counts that element's sites, in the structure's order.", "The formation energy is relative to fcc Ca, Cr's fitted energy and O₂'s fitted energy.", "A real form can lie above another if it is made at high pressure or temperature. DFT can also misrank two forms, as r²SCAN puts rutile above anatase, and hcp Co above bcc.", "Its gap is called direct or indirect in the zone of the magnetic cell, which is twice as large as the crystal's primitive cell and folds its bands.", "In our tests on oxides, the gap in r²SCAN with a U missed measured ones by 0.5 eV on average, and was about as often too wide as too narrow.", "r²SCAN+U can choose the wrong magnetic order, or give one to a crystal that really has none."], "values": {"formation_energy_eV_per_atom": -2.697, "energy_above_hull_meV_per_atom": 11, "band_gap_eV": 3.21, "gap_is_direct": false, "least_direct_gap_eV": 3.26, "density_g_per_cm3": 4.22, "volume_Å3_per_atom": 11.7, "magnetic_order": "antiferromagnetic", "kind_of_order_is_decided_in_this_method": true, "net_moment_μB_per_formula_unit": 0.0, "dimensions_of_bonding": 3, "is_polar": false, "nearest_neighbours_Å": {"Cr–O": 1.96, "Ca–O": 2.28}, "neighbours": {"Ca1 and Ca2": "6 O at 2.28 to 2.42 Å [CaO₆ trigonal prism]", "Cr1 and Cr2": "6 O at 1.96 to 2.04 Å [CrO₆ octahedron, angles 84 to 97°]", "O1 and O2": "3 Cr at 1.96 to 1.99 Å and 1 Ca at 2.28 to 2.29 Å", "O3": "3 Cr (1 at 2.00, 1 at 2.03 and 1 at 2.04 Å) and 2 Ca at 2.41 and 2.42 Å"}, "shortest_distances_of_other_pairs_Å": {"Ca–Cr": 2.87, "Cr–Cr": 2.89, "Ca–Ca": 3.53}, "lowest_mixture_of_other_formulas": [{"formula": "Cr2O3", "space_group": "R-3c", "share_of_atoms": 0.714, "formation_energy_eV_per_atom": -2.375, "structure_is_from": "the Materials Project"}, {"formula": "CaO", "space_group": "Fm-3m", "share_of_atoms": 0.286, "formation_energy_eV_per_atom": -3.293, "structure_is_from": "the Materials Project"}], "energy_above_that_mixture_meV_per_atom": -60}, "measured": ["Measured at an unlisted temperature: a = 5.836 Å, b = 11.059 Å and c = 5.114 Å (Pausch and Müller-Buschbaum, Zeitschrift für anorganische und allgemeine Chemie, 1974; COD 2002204). The relaxed volume is 0.7% smaller. In the measured cell, the relaxed fractional coordinates put every atom within 0.06 Å of its measured place.", "The measured magnetic order is antiferromagnetic, in a coplanar 120° helical pattern, on a single crystal (quoted by Johnston, arXiv:2005.09636, 2020).", "The measured Weiss temperature is −564 K, from a Curie–Weiss fit, on a single crystal (quoted by Johnston, arXiv:2005.09636, 2020).", "A real order can be non-collinear, or repeat over a longer distance than any of the few arrangements that are calculated.", "Measured on CaCr2O4 (phase not stated): density 4.8 g/cm³ (pycnometry).", "Measured on CaCr2O4 (β, Pnma): density 4.87 g/cm³.", "Measured on CaCr2O4 (phase not stated): formation enthalpy -1830 kJ/mol (298 K).", "Measured on CaCr2O4 (Pnma): formation enthalpy -1830 kJ/mol (298 K, thermochemical tables).", "Measured: volume 11.79 Å³/atom (diffraction)."], "structure": {"origin_choice": 2, "cell": {"a": 5.852, "b": 11.034, "c": 5.075}, "sites": [["Ca", "2a", 0.25, 0.25, 0.1488], ["Ca", "2b", 0.25, 0.75, 0.4619], ["Cr", "4c", 0, 0, 0], ["Cr", "4e", 0.25, 0.0088, 0.5101], ["O", "4e", 0.25, 0.0985, 0.8439], ["O", "4e", 0.25, 0.5881, 0.18], ["O", "8g", 0.0031, 0.6006, 0.6647]], "relaxed_in": "r²SCAN+U (U = 1 eV on Cr)", "before_relaxation": {"source": "a measured one from the Crystallography Open Database", "space_group": "Pmmn", "origin_choice": 2, "cell": {"a": 5.836, "b": 11.059, "c": 5.114}, "sites": [["Ca", "2a", 0.25, 0.25, 0.1481], ["Ca", "2b", 0.25, 0.75, 0.4648], ["Cr", "4c", 0, 0, 0], ["Cr", "4e", 0.25, 0.0078, 0.5058], ["O", "4e", 0.25, 0.094, 0.838], ["O", "4e", 0.25, 0.591, 0.179], ["O", "8g", 0.003, 0.598, 0.67]]}}, "notes_on_the_results": {"notes": ["Through its 6 O, Ca1 shares edges with 2 Ca and 6 Cr, and corners with 6 Cr. Through its 6 O, Ca2 shares faces with 2 Cr, edges with 2 Ca, and corners with 12 Cr. Through its 6 O, Cr1 shares edges with 2 Ca and 6 Cr, and corners with 4 Ca. Through its 6 O, Cr2 shares a face with 1 Ca, edges with 1 Ca and 6 Cr, and corners with 5 Ca.", "The crystal lies 11 meV per atom above another structure of this formula, a measured one (COD 2002210) in space group Pnma. That structure has a formation energy of −2.708 eV per atom and 10.2 Å³ per atom, and is listed with 28 atoms in its primitive cell. On its own mesh of k-points, that structure's gap is 3.2 eV in r²SCAN+U (a full calculation may find another magnetic order, and a gap that differs by about 1 eV).", "The relaxed crystal is itself among the listed phases, one from the Materials Project, and the Materials Project or the COD lists a sample in its space group.", "Occupations of the d shells' natural orbitals, out of 1 for each spin, with U = 1 eV on Cr: Cr1, majority 0.98 × 3, 0.32, 0.31 and minority 0.25, 0.23, 0.10, 0.09 × 2; Cr2, majority 0.98 × 3, 0.32, 0.31 and minority 0.25, 0.23, 0.10 × 2, 0.09."]}, "run_times": {"relaxation_and_ground_state": ["The learned potential PET-OMat, first guess at the structure, which DFT may not use (28 atoms): 10 s on 4 vCPUs (AMD EPYC).", "r²SCAN+U single point, 7 runs (28 atoms): from 14 s (36 k-points, light settings) to 35 s (36 k-points, spin-polarised, light settings) on 4 vCPUs (AMD EPYC), summing to 2.8 min.", "r²SCAN+U single point, 44 runs (spin-polarised): from 6 s (28 atoms, 36 k-points, light settings) to 64 s (28 atoms, 120 k-points) on 16 vCPUs, summing to 12 min.", "r²SCAN+U relaxation, 5 runs (spin-polarised): from 12 s (28 atoms, 36 k-points, 6 steps) to 42 s (28 atoms, 36 k-points, 5 steps) on 16 vCPUs (AMD EPYC), summing to 2.0 min.", "r²SCAN+U single point with band energies, 6 runs (56 atoms, 60 k-points, spin-polarised): from 42 s (bands at 10 k-points) to 4.0 min (bands at 26 k-points) on 16 vCPUs, summing to 9.7 min.", "Together these used 6.6 vCPU-hours."]}}